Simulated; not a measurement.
{"formula": "Rb3BiO3", "space_group": "P2_13", "property": "dielectric response", "method": {"name": "r²SCAN perturbation theory, at 0 K", "program": "dft", "known_error": "In our tests of r²SCAN on salts of Pb or Bi, without spin–orbit coupling, the static permittivity was typically 17% from the measured one and up to 68% (12 crystals), and no electronic permittivity under 10 was compared with a measurement."}, "notes": ["The indices and the reflectance, at normal incidence, hold well below the gap and above the vibrations, and the polarisability is by Clausius and Mossotti's relation.", "Tensors have x along a and y in the plane of a and b, and a Born tensor is that of the atom at its site's listed position, with a row for each direction of the field. An element's sites are numbered in the structure's order.", "The listed frequencies are harmonic, at Γ and transverse, with each degenerate set given once. Stability away from Γ wasn't calculated.", "The static permittivity is for a cell that keeps its shape, so it leaves out any part from a piezoelectric strain."], "caution": "The crystal's structure or ground state is in some doubt; see the notes after the results.", "values": {"static_permittivity": 7.52, "electronic_permittivity": 3.07, "ionic_permittivity": 4.45, "refractive_index": 1.75, "principal_refractive_indices": [1.751, 1.751, 1.751], "birefringence": 0.0, "reflectance_below_the_gap": 0.075, "electronic_polarisability_Å3_per_formula_unit": 16.5, "static_permittivity_tensor": [[7.52, 0, 0], [0, 7.52, 0], [0, 0, 7.52]], "electronic_permittivity_tensor": [[3.07, 0, 0], [0, 3.07, 0], [0, 0, 3.07]], "born_charges_e": [{"site": "Rb1", "mean": 1.32, "tensor": [[1.32, -0.05, 0.02], [0.02, 1.32, -0.05], [-0.05, 0.02, 1.32]]}, {"site": "Rb2", "mean": 1.15, "tensor": [[1.15, 0.02, 0.06], [0.06, 1.15, 0.02], [0.02, 0.06, 1.15]]}, {"site": "Rb3", "mean": 1.14, "tensor": [[1.14, -0.1, -0.12], [-0.12, 1.14, -0.1], [-0.1, -0.12, 1.14]]}, {"site": "Bi", "mean": 1.85, "tensor": [[1.85, -0.26, -0.31], [-0.31, 1.85, -0.26], [-0.26, -0.31, 1.85]]}, {"site": "O", "mean": -1.82, "tensor": [[-1.38, -0.24, 0.04], [0.04, -2.66, 0.18], [-0.01, 0.5, -1.41]]}], "infrared_active_frequencies_cm-1": [46, 51, 64, 67, 75, 86, 86, 97, 99, 111, 117, 145, 155, 163, 254, 289, 291, 529, 542, 600], "permittivity_that_each_adds": [0.11, 0.02, 0.06, 0.22, 0.07, 0.58, 0.0, 0.03, 0.76, 0.29, 0.06, 1.0, 0.13, 0.07, 0.42, 0.14, 0.01, 0.35, 0.1, 0.04], "other_optical_frequencies_cm-1": [39, 50, 64, 64, 77, 86, 112, 114, 148, 160, 253, 266, 519, 594], "highest_polar_longitudinal_frequency_cm-1": 609}, "structure": {"cell": {"a": 8.784}, "sites": [["Rb", "4a", 0.0238, 0.0238, 0.0238], ["Rb", "4a", 0.2856, 0.2856, 0.2856], ["Rb", "4a", 0.7906, 0.7906, 0.7906], ["Bi", "4a", 0.5161, 0.5161, 0.5161], ["O", "12b", 0.0042, 0.214, 0.4405]], "relaxed_in": "r²SCAN", "starting_structure": "a calculated one from the Materials Project"}, "ground_state": {"method": "r²SCAN", "program": "dft", "energy_above_hull_meV_per_atom": 0, "magnetic_order": "none"}, "notes_on_the_results": {"notes": ["Of the 4.45 that the ions add to the mean permittivity, 1.00 comes from the vibration at 145 cm⁻¹ (kinetic energy 86% O and 12% Rb), 0.76 from that at 99 cm⁻¹ (71% Rb and 26% Bi) and 0.58 from that at 86 cm⁻¹ (94% Rb). The lowest vibration that adds 0.1 or more is at 46 cm⁻¹ (49% Bi, 40% Rb and 11% O), and adds 0.11. The polar vibrations' mean frequency, weighted by what each adds and taken over inverse squares, is 107 cm⁻¹.", "The lowest optical vibration's kinetic energy is 50% Bi and 41% Rb, and the highest one's 95% O.", "The remaining notes are on the crystal's structure and ground state.", "Learned potentials relaxed some other structures of this formula and put them higher, and DFT didn't calculate them, so one may still be lower.", "Without spin–orbit coupling, a wide gap in r²SCAN of an oxide of Bi is typically within about 10% of the measured edge of absorption."]}, "run_times": {"this_property": ["r²SCAN DFPT Γ-point phonons, permittivity and Born charges with their ground state (28 atoms, 3×3×3 k-mesh, further k-points of its own for the field's response): 84 s on 16 vCPUs (AMD EPYC)."]}}